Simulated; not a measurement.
{"title": "Dissociative adsorption, on bare Mo(110): TaCl₅ dissociates at its bond to Cl", "sort": "dissociative adsorption", "process": "Steps of this sort occur in chemical vapour and atomic layer deposition. These molecules and this surface are one of many combinations that were calculated for comparison, and need not be a working process.", "equation": "TaCl₅ → TaCl₄* + Cl*", "notation": "A star marks what is bound to the surface.", "surface": "bare Mo(110)", "molecules": ["TaCl₅, tantalum pentachloride"], "series": [{"series": "on several surfaces: TaCl₅ dissociates at its bond to Cl", "what_changes": "the surface", "here": "bare Mo(110)"}, {"series": "on bare Mo(110): MCl₅ dissociates at its bond to Cl", "what_changes": "the central atom M", "here": "Ta"}, {"series": "on bare Mo(110): TaL₅ dissociates at its bond to L", "what_changes": "the ligand L", "here": "Cl"}], "method": {"slab": "The slab was cut from the bulk crystal, with 4 atomic layers. The lowest 2 are held at the bulk's places. The cell has r²SCAN+rVV10's own lattice constants. For this record DFT relaxed all but the 32 held atoms of the slab's 64 (Mo₆₄), in a periodic cell of 10.89 by 10.89 Å at 109° (1.12 nm²) that is 27.5 Å high.", "dft": "Plane-wave PAW DFT in our DFT code, with a cutoff of 510 eV (around which the plane waves fade out), a 3×3 mesh of k-points centred on Γ, Gaussian smearing of 0.2 eV and a dipole correction. Each gas is one molecule in a box, at the same cutoff. Structures were converged on r²SCAN+rVV10's own forces, to 0.03 eV/Å unless a doubt says otherwise, by our optimiser, in which a learned potential only chooses the next point. Each energy is then a single point with a search for lower electronic states, magnetic ones included. The values in rev-vdW-DF2 and RPBE are such single points on r²SCAN+rVV10's structures, and not those methods' own minima or saddles. RPBE has no dispersion term, so can put a state that dispersion binds, as it does a large adsorbed molecule, far too high.", "search": "Paths were searched with the potential PET-MAD (PET-MAD-S 1.6, learned from r²SCAN without spin), with D3(BJ) added. From 6 choices of reacting atoms it relaxed 160 poses with the bonds half made, tried to climb from 32 of them to saddles, and drove the bonds from 20 other starts, and found 11 paths, repeats included. The choices were of these sorts: over one Mo atom; with the molecule's Ta brought to a Mo atom bonded to ten Mo, and its Cl to a Mo atom bonded to ten Mo; with only the ligand brought to a Mo atom bonded to ten Mo. A second learned potential made 169 further searches for saddles and relaxed 200 poses of the adsorbed gas. The path that is given began as the second potential's proposal. 4 of the lowest paths were then tried in DFT. The record gives one that runs downhill from the gas if there is one, and otherwise the lowest, preferring those without side reactions. A lower path, or another reaction altogether, may exist. Any barrier between the gas and the path's start wasn't searched for in DFT.", "zero_point_terms": "They are harmonic, from the vibrations of 8 atoms at and around the reacting bonds, with all the others held. Each is for r²SCAN+rVV10's own states, and needn't suit a method whose value is between others.", "warnings": "The optimiser's points go through the program's interface for dynamics, which can warn of a trajectory's energy whenever the search jumps to an unrelated structure. A real change of electronic state at a given structure shows against its single point, and is then listed as a doubt."}, "known_errors": ["This sort of step missed our check against measurements. Against 10 barriers from the gas to the dissociation of H₂, CH₄ and NH₃ on elemental metals, derived from experiments, r²SCAN+rVV10 was off by 0.34 eV on average (55% of their mean size), and too low in 9. Of 24 differences over 0.3 eV between those cases, r²SCAN+rVV10 had the right sign in 24, and was off by 0.26 eV (35%) on average. Most of the references are for a rigid face, where ours relaxes. That of H₂ on Ru is on the way in from the gas, where ours is a later saddle. No precursor was checked.", "In 97 random steps of this kind, searched with one potential, a second search with twice the tries found a path more than 0.1 eV lower, or one with no barrier, in 16, where barriers averaged 0.9 eV. Three slower ones hadn't ended, and neither search can find a mechanism that wasn't among its routes.", "On our structures, mostly of non-metals, VASP's single points repeated 133 of r²SCAN+rVV10's barriers to 0.008 eV on average (1% of their mean size), and 159 reaction energies to 0.012 eV (1%). A finer k-mesh moved such values by under 0.01 eV on average (under 1%), and by 0.17 eV at most.", "Energies are electronic ones, extrapolated to no smearing, with no zero-point, thermal or entropy terms and no spin–orbit coupling. They hold for this slab and coverage, and the slab's size wasn't varied for this case."], "doubts": ["Some of these results are doubtful; see the notes after them."], "reacting_bonds": {"site_and_mechanism": "with the molecule's Ta brought to a Mo atom bonded to ten Mo, and its Cl to a Mo atom bonded to ten Mo", "bonds_to_break": ["Ta65–Cl67"], "pairs_that_the_search_drew_together": ["Ta65–Mo52", "Cl67–Mo64"]}, "outcome": "No barrier was found along this path. DFT followed it downhill to the reacted state. It starts 4.76 eV below the reactants apart, with the gas's nearest atom 2.5 Å from one of the surface's. That took a rough scan of the bonds' lengths out of a shallow minimum, which rose by no more than 0.01 eV.", "values": [{"quantity": "barrier from the path's start to its end", "definition": "No saddle was found, in r²SCAN+rVV10. The other methods didn't test that.", "eV": {"r²SCAN+rVV10": 0.0}}, {"quantity": "adsorption energy", "definition": "The energy of the path's start less that of the reactants apart. It's negative where the gas binds, before it reacts. Only places near the reacting sites were searched.", "eV": {"r²SCAN+rVV10": -4.76, "rev-vdW-DF2": -4.31, "RPBE": -2.33}, "agreement": "The slab's 2 methods with dispersion agree on the sign, and span 0.45 eV, or 9% of r²SCAN+rVV10's value. RPBE, without dispersion, has the same sign as r²SCAN+rVV10.", "zero_point_term_to_add_eV": {"r²SCAN+rVV10": 0.01}}, {"quantity": "reaction energy, with further reactions", "definition": "The energy of the path's end less that of the reactants apart. It's negative where the step releases energy. The product is the minimum in which this path ends, and may not be the lowest. It isn't that of the equation as written, since other bonds have changed too (in the path's end, Mo49–Ta65, Mo53–Ta65, Mo55–Cl70, Mo56–Ta65, Mo56–Cl70 and Mo60–Cl70 formed, and Ta65–Cl70 parted).", "eV": {"r²SCAN+rVV10": -5.43, "rev-vdW-DF2": -4.91, "RPBE": -2.84}, "agreement": "The slab's 2 methods with dispersion agree on the sign, and span 0.52 eV, or 10% of r²SCAN+rVV10's value. RPBE, without dispersion, has the same sign as r²SCAN+rVV10.", "zero_point_term_to_add_eV": {"r²SCAN+rVV10": 0.01}}, {"quantity": "reaction energy to the lowest product found", "definition": "The same equation's energy, to the lowest product of a separate search over sites and conformers, which a learned potential proposed and DFT relaxed. No path to that product was calculated. This case's series take this value. Its route or site, before it relaxed: over one Mo atom. In it Ta65 is bonded to Cl66, Cl68, Cl70, Cl69, Mo64, Mo63, Mo59 and Mo52; Cl67 is bonded to Mo55, Mo56 and Mo51.", "eV": {"r²SCAN+rVV10": -5.56, "rev-vdW-DF2": -5.06, "RPBE": -2.82}, "agreement": "The slab's 2 methods with dispersion agree on the sign, and span 0.50 eV, or 9% of r²SCAN+rVV10's value. RPBE, without dispersion, has the same sign as r²SCAN+rVV10."}], "notes": ["DFT's first path had no barrier, and ended on the surface, before anything left, at -5.43 eV from the reactants apart in r²SCAN+rVV10. It then tried the proposed paths whose products the potential put lower. That gave no path, so this record gives the first."], "states": {"about": "All of these are r²SCAN+rVV10's, unless a key names another method. An atom's number is its place in the cell, and a bonded neighbour is any atom within about 1.3 times the sum of the covalent radii, which at a saddle can be a mere contact. Energies count from the surface before the step, with any arriving gas far away. Where a molecule has no bound empty level, its LUMO is a state of its box. A d band's centre is taken from 10 eV below the Fermi level to 5 eV above. The dipole is the whole cell's, and is positive where its positive end is on top.", "in_order": [{"state": "the surface before the step", "is": "a minimum", "bonded_neighbours_Å": {"Mo52": "10 Mo at 2.65 to 3.14", "Mo64": "10 Mo at 2.65 to 3.15"}, "bader_charges_e": {"Mo52": -0.07, "Mo64": -0.07}, "work_function_eV": 4.74, "d_band_centres_from_the_fermi_level_eV": {"Mo52": -0.34, "Mo64": -0.34}, "dipole_e_Å": 0.08}, {"state": "the arriving gas", "is": "a molecule of TaCl₅", "lengths_Å": {"Ta65–Cl67": 2.27}, "bonded_neighbours_Å": {"Ta65": "Cl66 2.27, Cl68 2.27, Cl67 2.27, Cl70 2.32, Cl69 2.32", "Cl67": "Ta65 2.27"}, "bader_charges_e": {"Ta65": 2.56, "Cl67": -0.5}, "homo_lumo_gap_eV": {"r²SCAN+rVV10": 3.79}}, {"state": "the path's start", "is": "a minimum", "energy_eV": -4.76, "lengths_Å": {"Ta65–Cl67": 2.56, "Ta65–Mo52": 2.76, "Cl67–Mo64": 2.74}, "bonded_neighbours_Å": {"Mo52": "Cl67 2.51, 10 Mo at 2.64 to 3.22, Ta65 2.76", "Mo64": "10 Mo at 2.67 to 3.15, Cl67 2.74", "Ta65": "Cl68 2.38, Cl70 2.46, Cl66 2.54, Cl69 2.55, Cl67 2.56, Mo52 2.76, Mo53 2.77, Mo49 2.94, Mo56 3.15", "Cl67": "Mo52 2.51, Mo64 2.74, Ta65 2.56"}, "bader_charges_e": {"Mo52": 0.09, "Mo64": 0.08, "Ta65": 1.72, "Cl67": -0.63, "sum over the atoms from the gas": -1.38}, "work_function_eV": 5.34, "dipole_e_Å": -0.32, "other_bonds_since_the_reactants": "Mo49–Ta65, Mo49–Cl69, Mo52–Cl67, Mo53–Ta65, Mo53–Cl66, Mo54–Cl66, Mo56–Ta65 and Mo56–Cl70 formed"}, {"state": "the path's end", "is": "a minimum", "energy_eV": -5.43, "lengths_Å": {"Ta65–Cl67": 3.44, "Ta65–Mo52": 2.69, "Cl67–Mo64": 2.49}, "bonded_neighbours_Å": {"Mo52": "10 Mo at 2.57 to 3.22, Cl67 2.59, Ta65 2.69", "Mo64": "Cl67 2.49, 10 Mo at 2.62 to 3.19", "Ta65": "Cl68 2.32, Cl69 2.37, Cl66 2.47, Mo53 2.68, Mo52 2.69, Mo56 3.00, Mo49 3.04", "Cl67": "Mo64 2.49, Mo63 2.53, Mo52 2.59"}, "bader_charges_e": {"Mo52": 0.09, "Mo64": 0.13, "Ta65": 1.43, "Cl67": -0.64, "sum over the atoms from the gas": -1.71}, "work_function_eV": 4.69, "dipole_e_Å": 0.08, "other_bonds_since_the_reactants": "Mo49–Ta65, Mo49–Cl69, Mo52–Cl67, Mo53–Ta65, Mo53–Cl66, Mo55–Cl70, Mo56–Ta65, Mo56–Cl70 and 3 more formed, and Ta65–Cl70 parted"}]}, "structures": {"about": "Positions in Å of the reacting groups and the atoms that hold them, with the vacuum along +z. The slab is periodic in its plane, so two bonded atoms may be printed a cell apart. The minima and saddles are r²SCAN+rVV10's.", "the path's start": "Mo49 3.66 5.11 12.58; Mo52 4.52 2.53 12.61; Mo53 6.38 5.16 12.62; Mo54 5.43 7.72 12.63; Mo55 8.17 0.01 12.59; Mo56 7.15 2.64 12.80; Mo57 9.13 5.12 12.58; Mo60 9.98 2.56 12.59; Mo63 2.73 -0.02 12.54; Mo64 1.79 2.58 12.63; Ta65 5.19 4.02 14.84; Cl66 6.31 6.30 14.84; Cl67 3.39 2.20 14.82; Cl68 5.05 4.09 17.22; Cl69 3.11 5.49 14.95; Cl70 7.17 2.63 15.27", "the path's end": "Mo49 3.66 5.14 12.72; Mo52 4.57 2.55 12.70; Mo53 6.39 5.21 12.60; Mo54 5.43 7.75 12.58; Mo55 8.18 -0.01 12.63; Mo56 7.13 2.58 12.65; Mo57 9.11 5.10 12.63; Mo60 9.99 2.55 12.61; Mo63 2.77 0.00 12.62; Mo64 1.71 2.61 12.61; Ta65 5.53 3.93 14.80; Cl66 7.66 5.17 14.89; Cl67 2.97 1.64 14.53; Cl68 5.91 2.53 16.60; Cl69 3.52 5.10 15.27; Cl70 8.60 1.63 14.51"}, "notes_on_the_results": {"doubts": ["By the path's end, Mo49–Ta65, Mo53–Ta65, Mo55–Cl70, Mo56–Ta65, Mo56–Cl70 and Mo60–Cl70 formed, and Ta65–Cl70 parted too. The equation doesn't show that, and the energies include it."]}, "run_times": ["search for the step's paths with the learned potential PET-MAD and D3(BJ) (70 atoms): 1,506 s on 16 vCPUs (AMD EPYC).", "first guesses at the step's saddles with the learned potential PET-MAD and D3(BJ) (70 atoms): 164 s on 16 vCPUs (Intel Xeon).", "searches for saddles and their ends with a learned potential, and not DFT, 3 runs (70 atoms): 19 to 29 s each on one shared H100.", "turning groups about their bonds, with no energies: 2 s on 4 vCPUs (Intel Xeon).", "relaxations with a learned potential, and not DFT, 2 runs (70 atoms): 19 to 34 s each on one shared H100.", "checks of the proposed structures with the learned potential PET-MAD and D3(BJ), 2 runs (70 atoms): 14 to 75 s each on 8 vCPUs (AMD EPYC).", "r²SCAN+rVV10 relaxation in our DFT code, with the learned potential PET-MAD choosing the steps, 11 runs (64 to 70 atoms): 112 to 804 s each on 16 vCPUs (AMD EPYC, Intel Xeon 6975P-C).", "r²SCAN+rVV10 single point in our DFT code, with a search for lower electronic states, 13 runs (64 to 70 atoms): 494 to 2,804 s each on 16 vCPUs (AMD EPYC, AMD EPYC 9755, Intel Xeon).", "r²SCAN+rVV10 relaxation of a molecule in our DFT code, with the learned potential PET-MAD choosing the steps (6 atoms): 18 s on 8 vCPUs (AMD EPYC).", "r²SCAN+rVV10 single point of a molecule in our DFT code, with a search for lower electronic states (6 atoms): 31 s on 8 vCPUs (AMD EPYC).", "r²SCAN+rVV10 search for saddles and their ends in our DFT code, with the learned potential PET-MAD choosing the steps, 2 runs (70 atoms): 2,268 to 10,681 s each on 16 vCPUs (AMD EPYC, Intel Xeon).", "search for the lowest product with the learned potential PET-MAD and D3(BJ) (70 atoms): 278 s on 16 vCPUs (AMD EPYC).", "rev-vdW-DF2 single point in our DFT code, with a search for lower electronic states, 5 runs (64 to 70 atoms): 246 to 572 s each on 16 vCPUs (AMD EPYC, Intel Xeon).", "RPBE single point in our DFT code, with a search for lower electronic states, 5 runs (64 to 70 atoms): 235 to 572 s each on 16 vCPUs (AMD EPYC, Intel Xeon).", "rev-vdW-DF2 single point of a molecule in our DFT code, with a search for lower electronic states (6 atoms): 35 s on 8 vCPUs (AMD EPYC 9755).", "RPBE single point of a molecule in our DFT code, with a search for lower electronic states (6 atoms): 20 s on 8 vCPUs (AMD EPYC 9755).", "rev-vdW-DF2 single points on 2 structures in our DFT code, with a search for lower electronic states (70 atoms): 1,455 s on 16 vCPUs (AMD EPYC 9755).", "RPBE single points on 2 structures in our DFT code, with a search for lower electronic states (70 atoms): 915 s on 16 vCPUs (AMD EPYC).", "r²SCAN+rVV10 force constants by finite differences in our DFT code, 6 runs (64 to 70 atoms): 388 to 2,496 s each on 16 vCPUs (AMD EPYC, Intel Xeon).", "r²SCAN+rVV10 force constants by finite differences in our DFT code (6 atoms): 255 s on 8 vCPUs (AMD EPYC 9755)."]}